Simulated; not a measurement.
{"formula": "AgGaS2", "space_group": "I-42d", "property": "Seebeck coefficient against doping and temperature", "of": {"carriers": "electrons"}, "method": {"name": "Boltzmann equation at a constant relaxation time, on HSE06's bands with spin–orbit coupling, as our own script fitted them to its levels and r²SCAN's", "program": "The DFT code and BoltzTraP2 26.3.1"}, "notes": ["BoltzTraP2 interpolated the bands from 162 k-points that symmetry leaves distinct, and misses further points near the edges by about 1 meV.", "Each mass is that of one parabolic band with as many electrons and the same conductivity or Seebeck coefficient.", "The values without an axis are for grains of all orientations side by side.", "While one sign of carrier conducts, the coefficient depends on how the relaxation time changes with energy, and not on its length. The second set of values has scattering in proportion to the density of states, which in doped crystals missed measurements by more, nearly always falling short, and sometimes had the wrong sign.", "The highest power factor is sought among the dopings of 10¹⁷ to 10²¹ per cm³ that give the coefficient the carriers' own sign, and leave the Fermi level within 0.5 eV of the gap.", "Doping only moves the Fermi level in the static crystal's bands, which is crude at 10²¹ per cm³. Phonon drag and polarons are left out, and whether the crystal can be so doped or so heated isn't calculated.", "The remaining notes are on the crystal's structure and ground state.", "r²SCAN puts Cu's and Ag's filled d levels too high, so such a compound's gap is typically 0.6 to 1.1 eV too narrow, and can close."], "caution": "Some of these results are doubtful; see the notes after them.", "values": {"net_doping_per_cm3": [1e+18, 1e+19, 1e+20, 1e+21], "seebeck_coefficient_microvolt_per_K": {"300 K": [-284, -114, -30, null], "600 K": [-375, -188, -60, null], "900 K": [-430, -238, -88, null]}, "seebeck_coefficient_with_scattering_by_density_of_states_microvolt_per_K": {"300 K": [-234, -77, -12, null], "600 K": [-321, -139, -25, null], "900 K": [-373, -183, -42, null]}, "seebeck_coefficient_by_axis_microvolt_per_K": {"a": {"300 K": [-284, -114, -30, null], "600 K": [-375, -188, -60, null], "900 K": [-430, -239, -88, null]}, "c": {"300 K": [-284, -114, -30, null], "600 K": [-374, -188, -60, null], "900 K": [-430, -238, -88, null]}}, "conductivity_over_relaxation_time_1e18_per_ohm_m_s": {"300 K": [0.14, 1.3, 11, null], "600 K": [0.13, 1.3, 10, null], "900 K": [0.12, 1.2, 10, null]}, "conductivity_over_relaxation_time_by_axis_1e18_per_ohm_m_s": {"a": {"300 K": [0.14, 1.3, 11, null], "600 K": [0.13, 1.3, 10, null], "900 K": [0.12, 1.2, 10, null]}, "c": {"300 K": [0.15, 1.4, 11, null], "600 K": [0.14, 1.3, 11, null], "900 K": [0.13, 1.2, 10, null]}}, "fermi_level_above_the_conduction_band_bottom_eV": {"300 K": [-0.02, 0.08, 0.35, null], "600 K": [-0.09, 0.05, 0.34, null], "900 K": [-0.19, 0.0, 0.32, null]}, "conductivity_mass_in_electron_masses": {"300 K": [0.2, 0.21, 0.26, null], "600 K": [0.21, 0.22, 0.27, null], "900 K": [0.23, 0.23, 0.28, null]}, "seebeck_mass_in_electron_masses": {"300 K": [0.19, 0.2, 0.22, null], "600 K": [0.2, 0.2, 0.22, null], "900 K": [0.2, 0.21, 0.22, null]}, "highest_power_factor_over_relaxation_time_1e10_W_per_m_K2_s": {"300 K": 1.8, "600 K": 4.8, "900 K": 8.6}, "doping_at_that_power_factor_per_cm3": {"300 K": 7e+18, "600 K": 2e+19, "900 K": 4e+19}, "seebeck_coefficient_at_that_power_factor_microvolt_per_K": {"300 K": -133, "600 K": -137, "900 K": -136}, "gap_of_these_bands_eV": 2.24}, "structure": {"cell": {"a": 5.756, "c": 10.391}, "sites": [["Ag", "4a", 0, 0, 0], ["Ga", "4b", 0, 0, 0.5], ["S", "8d", 0.2893, 0.25, 0.125]], "relaxed_in": "r²SCAN", "starting_structure": "a measured one from the Crystallography Open Database"}, "ground_state": {"method": "r²SCAN", "program": "dft", "energy_above_hull_meV_per_atom": 0, "magnetic_order": "none"}, "notes_on_the_results": {"notes": ["The bands are r²SCAN's, corrected by a fit to HSE06's own levels at 44 k-points. Near the edges the fit misses a point that is left out of it by about 2 meV, on average.", "The bands have a gap of 2.24 eV, against a gap of 1.56 eV in r²SCAN with spin–orbit coupling.", "Within 0.3 eV of their bottom, the conduction bands have minima at Γ (one valley).", "A null Seebeck coefficient at one doping is where the Fermi level would lie over 0.5 eV beyond the gap, which wasn't calculated."], "on_the_method": {"known_error": "In our only tests with gaps over 1 eV in r²SCAN, on three oxides and TiCoSb, whose gaps reach 2.2 eV, it fell short of all 14 measured coefficients, typically by a third."}}, "run_times": {"this_property": ["r²SCAN+SOC single point with band energies, 3 runs (8 atoms, 75 k-points): from 11 s (bands at 30 k-points) to 21 s (bands at 86 k-points) on 16 vCPUs (AMD EPYC), summing to 51 s.", "r²SCAN+SOC single point with band energies, 3 runs (8 atoms, 75 k-points): from 16 s (bands at 3 k-points) to 18 s (bands at 13 k-points) on 4 vCPUs (AMD EPYC), summing to 50 s.", "Gaussian-process model of a hybrid's correction to the bands, 3 runs: 2 s each on 4 vCPUs (AMD EPYC), summing to 6 s.", "HSE06+SOC single point with band energies, 2 runs (8 atoms, 3×3×3 k-mesh, light settings): 1.8 min (bands at 17 k-points) and 3.4 min (bands at 21 k-points) on 16 vCPUs (AMD EPYC).", "BoltzTraP2, band interpolation and Boltzmann transport (8 atoms, 10 bands, 162 irreducible k-points): 6 s on 4 vCPUs (AMD EPYC).", "BoltzTraP2, band interpolation and search for valleys (8 atoms, 10 bands, 162 irreducible k-points): 4 s on 4 vCPUs (AMD EPYC).", "Together these used 1.7 vCPU-hours."]}}